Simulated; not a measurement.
{"formula": "ZrAsO4", "space_group": "Cm", "property": "electric field gradients and quadrupole couplings", "method": {"name": "r²SCAN", "program": "dft", "known_error": "In our tests on 74 crystals, 83 quadrupole couplings of various elements lay typically 10% from the measured ones, and within 25% four times in five, though small ones can be far off."}, "notes": ["The gradients are for atoms at rest. Vzz is the tensor's principal value of largest size. A coupling is the size of eQVzz/h, for the isotope's tabulated quadrupole moment Q (Stone, IAEA, INDC(NDS)-0833, 2021). A site's number counts its element's sites in the structure's order.", "The remaining notes are on the crystal's structure and ground state.", "The gap in r²SCAN is typically 20 to 30% too narrow, by our tests."], "caution": "Some of these results are doubtful; see the notes after them.", "values": {"sites": {"Zr1": {"Vzz_1e21_V_per_m2": -14.3, "asymmetry": 0.48, "isotope": "91Zr", "quadrupole_coupling_size_MHz": 60.9, "highest_NQR_line_MHz": 17.5}, "Zr2": {"Vzz_1e21_V_per_m2": 14.4, "asymmetry": 0.88, "isotope": "91Zr", "quadrupole_coupling_size_MHz": 61.1, "highest_NQR_line_MHz": 16.5}, "As1": {"Vzz_1e21_V_per_m2": -29.4, "asymmetry": 0.39, "Vzz_axis": "at 48° to its shortest bond (to O)", "isotope": "75As", "quadrupole_coupling_size_MHz": 221, "highest_NQR_line_MHz": 114}, "As2": {"Vzz_1e21_V_per_m2": 6.07, "asymmetry": 0.42, "Vzz_axis": "along b", "isotope": "75As", "quadrupole_coupling_size_MHz": 45.7, "highest_NQR_line_MHz": 23.5}, "O1": {"Vzz_1e21_V_per_m2": 13.4, "asymmetry": 0.01, "isotope": "17O", "quadrupole_coupling_size_MHz": 8.32, "highest_NQR_line_MHz": 2.5}, "O2": {"Vzz_1e21_V_per_m2": 1.09, "asymmetry": 0.04, "isotope": "17O", "quadrupole_coupling_size_MHz": 0.674, "highest_NQR_line_MHz": 0.202}, "O3": {"Vzz_1e21_V_per_m2": 14.0, "asymmetry": 0.07, "isotope": "17O", "quadrupole_coupling_size_MHz": 8.69, "highest_NQR_line_MHz": 2.6}, "O4": {"Vzz_1e21_V_per_m2": 9.64, "asymmetry": 0.19, "isotope": "17O", "quadrupole_coupling_size_MHz": 5.97, "highest_NQR_line_MHz": 1.78}, "O5": {"Vzz_1e21_V_per_m2": 12.3, "asymmetry": 0.45, "isotope": "17O", "quadrupole_coupling_size_MHz": 7.59, "highest_NQR_line_MHz": 2.2}, "O6": {"Vzz_1e21_V_per_m2": 8.24, "asymmetry": 0.45, "isotope": "17O", "quadrupole_coupling_size_MHz": 5.1, "highest_NQR_line_MHz": 1.47}}}, "structure": {"cell": {"a": 8.721, "b": 6.669, "c": 6.525, "beta": 109.68}, "sites": [["Zr", "2a", 0, 0, 0], ["Zr", "2a", 0.4659, 0, 0.1937], ["As", "2a", 0.5447, 0, 0.7677], ["As", "2a", 0.9133, 0, 0.4271], ["O", "2a", 0.0278, 0, 0.689], ["O", "2a", 0.238, 0, 0.1572], ["O", "2a", 0.7157, 0, 0.3925], ["O", "2a", 0.7508, 0, 0.8863], ["O", "4b", 0.4712, 0.3129, 0.2909], ["O", "4b", 0.4924, 0.1815, 0.9395]], "relaxed_in": "r²SCAN", "starting_structure": "a calculated one from the Open Quantum Materials Database"}, "ground_state": {"method": "r²SCAN", "program": "dft", "energy_above_hull_meV_per_atom": 45, "magnetic_order": "none"}, "notes_on_the_results": {"notes": ["By Löwdin's projections, As1's p orbital along the axis of Vzz holds 1.02 electrons, and the two across it 0.57 each on average; As2's p orbital along the axis of Vzz holds 0.66 electrons, and the two across it 0.65 each on average. These counts move charge from anions to cations, so they compare only between sites with like neighbours, and to about 0.03 electron. In our tests such counts followed large changes of a gradient, but not always those of about 10%.", "Where the asymmetry is near 1, Vzz's sign and axis say little."]}, "run_times": {"this_property": ["r²SCAN single point with electric field gradients (12 atoms, 245 k-points): 32 s on 4 vCPUs (AMD EPYC).", "r²SCAN single point (12 atoms, 245 k-points): 40 s on 4 vCPUs (AMD EPYC).", "Together these used 4.8 vCPU-minutes."]}}